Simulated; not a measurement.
{"formula": "LiGdF4", "space_group": "I4_1/a", "property": "the electronic and static permittivities, Born charges and optical vibrations at Γ", "method": {"name": "the dielectric response, starting from the crystal as relaxed in r²SCAN", "program": "our DFT code", "run_in": "r²SCAN, with HSE06's ε∞", "as_run": ["Our DFT code calculated the vibrations at Γ and the Born charges in r²SCAN, from the forces and the Berry phases with atoms moved, for the relaxed crystal, in its magnetic order. Perturbation theory here doesn't take that functional with spin, so the electronic permittivity is HSE06's, on the same structure. In our tests HSE06's electronic permittivity was 5% below the measured one in MnO, and 7 to 25% below PBEsol+U's in four oxides."], "by_quantity": ["birefringence: HSE06, on the structure from r²SCAN, of the electrons alone, at long wavelengths; in size", "electronic permittivity: HSE06, on the structure from r²SCAN", "refractive index: HSE06, on the structure from r²SCAN, of the electrons alone, at long wavelengths"], "in_general": "Perturbation theory gives the electronic permittivity and, except in most magnets, the Born charges. Where it can't take the ground state's functional, another stands in. Harmonic vibrations give the ions' part. Against measurements, r²SCAN's electronic permittivity was typically 5% off (HSE06's 2%), at worst 31% high or 66% low, and the top frequency 3%. Across 120 crystals, r²SCAN's static permittivity was typically 4% off below 20, and 21% above. Our DFT code gives the electrons' response and force constants. A repeat uses VASP. Our own scripts take slopes where runs give only forces or Berry phases, impose symmetry and sum rules, find the modes, and apply Gonze and Lee's formulas."}, "notes": ["Our DFT code calculated the vibrations at Γ and the Born charges in r²SCAN, from the forces and the Berry phases with atoms moved, for the relaxed crystal, in its magnetic order. Perturbation theory here doesn't take that functional with spin, so the electronic permittivity is HSE06's, on the same structure. In our tests HSE06's electronic permittivity was 5% below the measured one in MnO, and 7 to 25% below PBEsol+U's in four oxides."], "structure": {"origin_choice": 2, "cell": {"a": 5.208, "c": 10.959}, "sites": [["Li", "4a", 0, 0.25, 0.125], ["Gd", "4b", 0, 0.25, 0.625], ["F", "16f", 0.1603, 0.0284, 0.7946]], "relaxed_in": "r²SCAN", "starting_structure": "a calculated one, made by putting other elements into a structure from the Materials Project or the Crystallography Open Database and relaxing it with the learned potential PET-OMat"}, "values": {"electronic_permittivity": "2.23 (in HSE06, on the structure from r²SCAN)", "static_permittivity": 8.0, "refractive_index": "1.493 (in HSE06, on the structure from r²SCAN)", "birefringence": "0.034 (in HSE06, on the structure from r²SCAN)", "lowest_optical_vibration_at_Γ_in_cm⁻¹": "119 (in r²SCAN)", "highest_vibration_at_Γ_without_the_longitudinal_shift_in_cm⁻¹": "461 (in r²SCAN)", "highest_vibration_at_Γ_with_the_longitudinal_shift_in_cm⁻¹": 573}, "notes_on_the_results": {"notes": ["Electronic permittivity ε∞, with the ions held: 2.20 in the plane of a and b and 2.30 along c, with a mean of 2.23. Well below the gap and above the vibrations, the mean gives a refractive index of 1.493, and the birefringence is 0.034, with the higher index for a field along c.", "Born charges in e, as means over directions: Li +1.11, Gd +3.67, F −1.19 (principal values −1.66, −1.19 and −0.74).", "Static permittivity, with the ions free and the cell held: 7.96 in the plane of a and b and 7.99 along c, with a mean of 7.97. Of the 5.74 that the ions add to the mean, 1.93 comes from the vibration at 129 cm⁻¹ (kinetic energy 90% F), 1.00 from that at 194 cm⁻¹ (85% F and 12% Gd) and 0.94 from that at 273 cm⁻¹ (75% F and 19% Gd). The polar vibrations' mean frequency, weighted by what each adds and taken over inverse squares, is 183 cm⁻¹.", "Optical vibrations at Γ, without the longitudinal shift, run from 119 to 461 cm⁻¹, and number 33. The lowest one's kinetic energy is 69% Gd and 30% F, and the highest one's 72% Li and 28% F. With the field that a long polar wave brings, the highest frequency in any direction is 573 cm⁻¹, and that vibration's kinetic energy is 60% Li and 35% F.", "For comparison, the crystal was relaxed again and calculated wholly in PBEsol. Its volume there is 0.6% smaller. That gives a mean electronic permittivity of 2.47 and a static one of 8.70, with the lowest vibration at 119 cm⁻¹."]}, "run_times": {"this_calculation": ["Our DFT code, r²SCAN finite-difference Γ-point phonons with their ground state (12 atoms, 75 k-points, spin-polarised): 7.4 min on 16 vCPUs (AMD EPYC).", "Our DFT code, r²SCAN single point with Berry-phase polarisation, 3 runs (12 atoms, 5×5×5 k-mesh, spin-polarised): 32 to 49 s each on 4 vCPUs (AMD EPYC), summing to 2.1 min.", "Our DFT code, r²SCAN single point with Berry-phase polarisation, 8 runs (12 atoms, 5×5×5 k-mesh, spin-polarised): 22 to 35 s each on 16 vCPUs (AMD EPYC), summing to 3.9 min.", "Our DFT code, HSE06 single point (12 atoms, 16 k-points, spin-polarised): 10 s on 16 vCPUs (AMD EPYC).", "Our DFT code, HSE06 DFPT permittivity and Born charges with their ground state (12 atoms, 16 k-points, spin-polarised): 1.9 min on 16 vCPUs (AMD EPYC).", "Our DFT code, PBEsol single point, 2 runs (12 atoms, spin-polarised): 6 s (75 k-points) and 10 s (245 k-points) on 4 vCPUs (AMD EPYC).", "Our DFT code, PBEsol relaxation (12 atoms, 75 k-points, spin-polarised, 5 steps): 9 s on 4 vCPUs (AMD EPYC).", "Our DFT code, PBEsol single point with band energies (12 atoms, 245 k-points, bands at 82 k-points, spin-polarised): 6 s on 16 vCPUs (AMD EPYC).", "Our DFT code, PBEsol single point with band energies (12 atoms, 245 k-points, bands at 26 k-points, spin-polarised): 12 s on 4 vCPUs (AMD EPYC).", "Our DFT code, PBEsol DFPT Γ-point phonons, permittivity and Born charges with their ground state (12 atoms, 75 k-points, spin-polarised): 87 s on 16 vCPUs (AMD EPYC).", "Together these used 4.2 vCPU-hours."]}}